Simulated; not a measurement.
{"material": "amorphous Hf₂Si₂O₅N₂", "defect": "interstitial Na", "method": "These results are calculated by density functional theory, in the hybrid HSE06 unless a key names another functional. The film is modelled by 6 periodic cells, with no surface, which were chosen from 12 for a low energy, a wide gap and few dangling bonds. First the learned potential PET-MAD-S 1.6 quenched them from the melt at about 70 K/ps, with springs to keep hot anions from pairing. r²SCAN then aged each by keeping whichever of over 100 local disturbances lowered it, and r²SCAN+rVV10 relaxed it to zero stress. Plain r²SCAN then relaxed its atoms once more. Each site is a random hollow of a cell. The film only relaxes about the defect, and isn't melted or annealed with it, so an impurity that was there during growth may be bonded otherwise. The search can move the defect by a bond or more, and to another place at each charge. Our plane-wave PAW DFT code relaxed each charge at fixed volume and spin, first in r²SCAN (500 eV) from distorted starts and from the neighbouring charges' structures, and then in HSE06 (450 eV) from the best of those, at Γ. Spin–orbit coupling and zero-point motion are left out. Charged cells have Kumagai and Oba's correction, and vertical levels that of Gake et al., both in our own code, with the film's dielectric constants from perturbation theory in r²SCAN, at Γ in one to three of its cells.", "known_error": "In our tests, mostly on vacancies, H and main-group guests in oxides and nitrides, a site's thermodynamic level in HSE06 moved by 0.05 eV in VASP at the same structures (root mean square), by 0.2 in a cell four times as large, and by 0.2 with 60% more starts, which moved a mean of six sites by 0.1. Most hardly moved, and a few by 1 eV or more. Those starts moved HSE06's vertical levels by 0.4 eV, and formation energies in both HSE06 and r²SCAN by 0.2, apart from two sites in Si₃N₄. Where we compared them, HSE06's gaps of such cells lay from about 1.5 eV under measured ones (SiO₂ and AlN) to about 1 over (Nb₂O₅), so whether a level near an edge is in a real film's gap isn't settled.", "check_against_measurements": "We found no measured level of an identified defect in an amorphous nitride. In HSE06, eleven vertical levels in amorphous oxides were 0.9 eV from measured absorption, photoemission and detrapping energies (root mean square), which misses our bar of 0.6, though an absorption also has the attraction that these leave out. The error in a change was 1.2 eV, against 2.1 for predicting none. HSE06's thermodynamic levels in two silicate glasses failed against redox potentials in melts: under 80% of pairs were in order, and changes were worse than predicting none. A melt compensates each charge and these cells don't, and the errors follow the defect's charge, by about 1 eV for each unit.", "definitions": "A level is the Fermi level at which two relaxed charges are equal in energy, whatever barrier lies between them. A vertical level keeps the atoms of its first charge, and has no attraction between electron and hole. Each method's edges are its own highest filled and lowest empty levels of the same cell with nothing added. They can be tail states, and they and the film's own traps can lie on the miscoordinated atoms that a fast quench leaves. U is the level at which a charge gains an electron less that at which it loses one. It is given only at sites where every carrier is on or beside the defect, and the spin on the Na changes in both steps with no bond between anions made or broken, so its mean needn't be the difference of the mean levels. A carrier counts as spread if under about half of it lies in a sphere of 15 atoms' volume. So small a cell can't hold a shallow, hydrogen-like state. A state with no unpaired electron is spin-restricted. Each method has its own state of each charge, which is the lowest that it found, except that one with a spread carrier has to be 0.7 eV lower to count, and one with a carrier trapped elsewhere 0.5 eV. Charges that weren't tried can be lower, as the film itself can trap further carriers. A bond is any contact within 0.45 Å of the covalent radii's sum that no third atom bridges at over 80°. Formation energies have the Fermi level at the method's own valence edge, and exchange atoms with bcc Na. They leave out what the glass itself gained, where undoing the defect shows a gain. If the Na held all the change, its formal valence would be the charge. An atom's spin or share is that in its Voronoi cell.", "charges_tried": ["+1", "0"], "site": "4 of 6", "place_angstrom": [1.82, 3.14, 6.86], "the_host_cells_atoms_by_number_of_bonds_in_r2scan": {"Hf": {"5": 7, "6": 10, "7": 2, "9": 1}, "N": {"3": 12, "4": 8}, "O": {"2": 21, "3": 29}, "Si": {"4": 19, "5": 1}}, "structure_before_relaxing_made_from_the_r2scan_host": {"lattice_angstrom": [[10.876, -0.064, -0.208], [-0.064, 11.077, -0.252], [-0.207, -0.256, 11.695]], "positions_angstrom": {"Hf1": [4.78, 10.76, 4.33], "Hf2": [4.6, 4.97, 7.13], "Hf3": [8.33, 6.34, 6.22], "Hf4": [5.16, 3.08, 9.85], "Hf5": [0.09, 10.51, 6.63], "Hf6": [8.18, 7.62, 2.85], "Hf7": [7.34, 10.61, 2.22], "Hf8": [6.65, -0.38, 10.93], "Hf9": [1.3, 1.28, 0.93], "Hf10": [2.22, 3.99, 10.44], "Hf11": [4.92, 8.63, 1.07], "Hf12": [3.78, 6.69, 9.64], "Hf13": [10.32, 2.46, 8.62], "Hf14": [0.69, 7.73, 10.58], "Hf15": [10.52, 0.1, 3.29], "Hf16": [7.01, 2.77, 0.82], "Hf17": [1.5, 6.82, 6.31], "Hf18": [8.03, 11.08, 7.68], "Hf19": [4.77, 5.28, 1.6], "Hf20": [4.99, 7.99, 6.64], "N21": [1.23, 8.74, 6.93], "N22": [5.94, 4.15, 11.49], "N23": [5.22, 6.91, -0.14], "N24": [10.38, 5.94, 6.03], "N25": [1.42, 2.44, 9.31], "N26": [2.34, 0.2, 10.92], "N27": [2.92, 3.88, 3.04], "N28": [2.6, 6.42, 4.58], "N29": [2.5, 8.68, 9.62], "N30": [9.64, 3.83, 10.02], "N31": [3.97, 4.68, 9.17], "N32": [8.99, 10.16, 6.06], "N33": [3.35, 6.75, 7.4], "N34": [7.63, 6.15, 10.36], "N35": [4.21, 8.77, 4.86], "N36": [0.73, 7.76, 0.91], "N37": [2.93, 9.2, 0.6], "N38": [7.1, 5.98, 1.68], "N39": [9.95, 5.52, 0.33], "N40": [0.99, 3.45, 0.55], "O41": [4.41, 1.54, 3.95], "O42": [8.0, 5.79, 4.16], "O43": [3.06, 1.56, 1.74], "O44": [8.05, 7.36, 7.91], "O45": [10.43, 0.84, 11.08], "O46": [8.97, 2.98, 0.71], "O47": [1.92, 6.05, 10.22], "O48": [5.91, 6.26, 6.28], "O49": [10.16, 6.56, 9.58], "O50": [6.83, 10.48, 4.31], "O51": [2.95, 5.06, 0.72], "O52": [0.26, 1.72, 2.59], "O53": [1.83, -0.13, 8.32], "O54": [3.73, 4.13, 5.65], "O55": [3.91, 1.2, 8.81], "O56": [4.19, 7.27, 2.45], "O57": [6.6, 0.81, 1.16], "O58": [8.64, 1.17, 3.49], "O59": [5.48, 5.11, 3.51], "O60": [5.2, 10.19, 2.43], "O61": [0.64, 0.15, 5.17], "O62": [4.99, 0.52, 6.43], "O63": [2.11, 8.69, 3.16], "O64": [3.95, 9.69, 7.68], "O65": [9.67, 3.47, 4.57], "O66": [7.55, 3.47, 2.97], "O67": [4.72, 9.78, 11.01], "O68": [9.97, 7.06, 2.67], "O69": [0.77, 10.41, 1.72], "O70": [10.16, 0.51, 8.09], "O71": [6.14, -0.03, 8.81], "O72": [5.58, 7.3, 8.75], "O73": [7.81, 8.03, 4.84], "O74": [7.32, 2.53, 5.41], "O75": [7.0, 8.71, 1.55], "O76": [5.14, 3.16, 1.84], "O77": [10.6, 3.35, 6.96], "O78": [6.58, 9.43, 6.66], "O79": [10.43, 9.32, 10.37], "O80": [1.26, 4.31, 5.27], "O81": [3.6, 2.69, 10.92], "O82": [8.03, 4.54, 6.93], "O83": [9.02, 9.62, 2.91], "O84": [6.49, 1.7, 10.66], "O85": [7.12, 8.82, 10.09], "O86": [5.87, 3.34, 7.69], "O87": [8.47, -0.17, 9.84], "O88": [0.91, 5.44, 2.44], "O89": [8.6, 10.68, 0.28], "O90": [8.11, 2.01, 7.83], "Si91": [10.18, 3.81, 0.02], "Si92": [-0.07, 6.49, 1.67], "Si93": [9.51, 10.56, 10.77], "Si94": [2.67, 4.69, 4.55], "Si95": [1.86, 4.35, 1.74], "Si96": [8.36, 2.63, 4.15], "Si97": [4.78, 0.11, 7.95], "Si98": [7.03, 5.05, 3.13], "Si99": [7.62, 9.53, 5.4], "Si100": [3.04, 9.82, 10.88], "Si101": [2.33, 9.36, 8.07], "Si102": [9.25, 5.5, 10.38], "Si103": [1.62, 9.0, 1.64], "Si104": [3.32, 7.76, 3.81], "Si105": [7.16, 7.45, 9.27], "Si106": [10.62, 4.28, 5.64], "Si107": [7.31, 3.11, 6.94], "Si108": [6.72, 6.01, -0.08], "Si109": [2.34, 1.04, 9.47], "Si110": [3.94, 2.45, 2.72], "Na111": [1.82, 3.14, 6.86]}}, "gap_in_hse06_ev": 4.31, "gap_in_r2scan_ev": 3.32, "levels": [{"charges": "+1/0", "above_valence_edge_in_hse06_ev": 3.57, "below_conduction_edge_in_hse06_ev": 0.75, "above_valence_edge_in_r2scan_ev": 2.84, "notes_on_hse06": ["Here a carrier lies mainly on the film's atoms beyond the defect's first neighbours at charge 0, in a trap that the film has anyway or that the defect made."]}], "states_in_hse06": [{"charge": "+1", "unpaired_electrons": 0, "lowest_of_the_charges_tried_at_fermi_levels": "below 3.57 eV", "formation_energy_in_r2scan_ev": -3.64, "correction_included_in_hse06_ev": 0.28, "bonds_of_the_added_Na": "O at 2.37, O at 2.40, O at 2.58, O at 2.65, O at 2.67 Å", "unpaired_electrons_tried_in_either_method": [0], "starts": {"HSE06": 1, "r²SCAN": 7}, "largest_force_ev_per_angstrom": 0.031, "relaxed_positions_of_atoms_that_moved_over_0.15_angstrom": {"O41": [4.2, 1.5, 3.99], "O61": [0.72, 0.27, 5.26], "O62": [4.76, 0.53, 6.4], "O80": [1.25, 4.17, 5.15], "Na111": [2.61, 1.97, 5.73]}}, {"charge": "0", "unpaired_electrons": 1, "carriers": "some trapped elsewhere in the film", "lowest_of_the_charges_tried_at_fermi_levels": "above 3.57 eV", "formation_energy_in_r2scan_ev": -0.81, "bonds_of_the_added_Na": "O at 2.33, O at 2.44, O at 2.54, O at 2.68, O at 2.70 Å", "atoms_with_most_spin": [{"atom": "Hf17", "spin": 0.6, "from_the_added_atom_angstrom": 5.1, "bonds": "N at 2.08, N at 2.13, N at 2.14, N at 2.26 Å"}], "unpaired_electrons_tried_in_either_method": [1], "starts": {"HSE06": 2, "r²SCAN": 15}, "largest_force_ev_per_angstrom": 0.027, "relaxed_positions_of_atoms_that_moved_over_0.15_angstrom": {"Hf15": [10.57, 0.08, 3.43], "N21": [1.15, 8.7, 7.19], "N37": [2.98, 9.28, 0.72], "O41": [4.22, 1.5, 4.0], "O52": [0.32, 1.68, 2.73], "O54": [3.62, 4.0, 5.67], "O61": [0.76, 0.19, 5.31], "O62": [4.77, 0.52, 6.42], "O80": [1.2, 4.13, 5.07], "Na111": [2.57, 1.93, 5.74]}}]}